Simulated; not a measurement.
{"formula": "Cu3PS4", "space_group": "Pmn2_1", "property": "the band gap in LAK, TASK, mTASK or HLE17, semilocal stand-ins for a hybrid", "method": {"name": "a meta-GGA made for gaps, starting from the crystal as relaxed in r²SCAN", "program": "VASP 6.6.1", "settings": {"functional": "HLE17"}, "run_in": "HLE17", "in_general": "Each meta-GGA is self-consistent on the ground state's structure and magnetic order, without spin–orbit coupling. Against measured gaps, our mean signed errors for s–p semiconductors and for insulators over 4.5 eV were: TASK +0.1 and −0.5 eV, mTASK +0.4 and +0.5, LAK −0.2 and −2.4, HLE17 −0.3 and −1.7, and r²SCAN −0.6 and −2.5. All were low for oxides with empty d shells, and TASK averaged −0.7 in oxides and fluorides. VASP gives the levels, and our own scripts find the band edges. Any check in GPAW calls Libxc through a wrapper of our own for LAK and HLE17, and makes some of its PAW files afresh.", "caveats": ["HLE17's authors scaled its exchange and correlation empirically, partly to match semiconductors' measured band gaps, and this crystal may have been among those used."]}, "structure": {"cell": {"a": 7.22, "b": 6.291, "c": 6.038}, "sites": [["Cu", "2a", 0, 0.1514, 0], ["Cu", "4b", 0.2471, 0.3248, 0.4924], ["P", "2a", 0, 0.8256, 0.5027], ["S", "2a", 0, 0.1355, 0.6231], ["S", "2a", 0, 0.8213, 0.158], ["S", "4b", 0.2372, 0.668, 0.6183]], "relaxed_in": "r²SCAN", "starting_structure": "a measured one from the Crystallography Open Database"}, "values": {"band_gap_in_HLE17_in_eV": 1.49, "excess_of_the_least_direct_gap_over_the_band_gap_in_HLE17_in_eV": 0.02}, "notes_on_the_results": {"notes": ["Band gap in HLE17, by VASP, on the structure that r²SCAN gave: 1.49 eV, indirect, from the zone-boundary point k = (0, 0.5, 0) to Γ. The least direct gap is 1.51 eV, at Γ. Here k is in the reciprocal axes of the conventional cell.", "Band gap in r²SCAN itself, by our DFT code in the ground state: 1.39 eV, indirect, from the zone-boundary point k = (0, 0.5, 0) to a point near k = (0, 0, 0.4)."]}, "run_times": {"this_calculation": ["VASP, HLE17 ground state and band-edge search (16 atoms, 36 k-points): 12 min on 16 vCPUs (AMD EPYC)."]}}